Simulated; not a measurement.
{"formula": "La3Co2Ge7", "space_group": "Cmmm", "property": "plasma frequency and Fermi velocity", "method": {"name": "r²SCAN", "program": "The DFT code and BoltzTraP2 26.3.1", "known_error": "In our tests on 28 metals, its plasma frequencies missed the measured ones by 13% in the median and were mostly too high, most of all in the magnets Fe and FeSn, at 1.7 and 2.6 times the measured."}, "notes": ["BoltzTraP2 interpolated the bands from 1076 irreducible k-points. The sums over the Fermi surface are at 300 K, without spin–orbit coupling. The plasma frequency is Drude's, unscreened. All electrons are taken to have one mean free path λ, which isn't calculated. Correlations that make electrons heavier are left out.", "These are the figures of the magnetic order that is given, and can change much with that order.", "The remaining notes are on the crystal's structure and ground state.", "r²SCAN puts the magnetic metals Cr, Fe and Co too low in energy beside many of their compounds, so one that has been made can seem unstable, most of all where that element is among its competing phases."], "caution": "The crystal's structure or ground state is in some doubt; see the notes after the results.", "values": {"plasma_frequency_eV": 3.23, "rms_fermi_velocity_1e5_m_per_s": 3.84, "resistivity_times_mean_free_path_1e-16_ohm_m2": 20.3, "lowest_plasma_frequency_eV": 2.01, "highest_plasma_frequency_eV": 3.88, "resistivity_times_mean_free_path_along_best_axis_1e-16_ohm_m2": 14.4, "resistivity_times_mean_free_path_along_worst_axis_1e-16_ohm_m2": 48.9, "spin_polarisation_of_current_percent": 16}, "structure": {"cell": {"a": 4.283, "b": 25.793, "c": 4.351}, "sites": [["La", "2a", 0, 0, 0], ["La", "4j", 0, 0.3158, 0.5], ["Co", "4i", 0, 0.1273, 0], ["Ge", "2c", 0.5, 0, 0.5], ["Ge", "4i", 0, 0.2195, 0], ["Ge", "4i", 0, 0.4099, 0], ["Ge", "4j", 0, 0.09, 0.5]], "relaxed_in": "r²SCAN", "starting_structure": "a guess, made by putting other elements into another crystal's structure, and relaxing or resizing it with learned potentials"}, "ground_state": {"method": "r²SCAN", "program": "dft", "energy_above_hull_meV_per_atom": 55, "magnetic_order": "ferromagnetic"}, "notes_on_the_results": {"notes": ["The plasma frequency is 3.88 eV along a, 3.50 along c and 2.01 along b, with a root mean square of 3.23.", "The resistivity times λ is 14.4 × 10⁻¹⁶ Ω m² along a, 17.3 along c and 48.9 along b, with a harmonic mean of 20.3.", "The mean plasma frequency is 2.46 eV for the majority spin and 2.09 eV for the minority spin, which add in squares. In these sums the two spins have 0.22 and 0.32 states per eV and atom, with root-mean-square velocities of 4.58 and 3.24 × 10⁵ m/s. With one relaxation time, the current's spin polarisation is 16%, in favour of the majority spin.", "The remaining notes are on the crystal's structure and ground state.", "DFT often gives a metal weak moments that the real one lacks, so this one's may not be real."]}, "run_times": {"this_property": ["r²SCAN single point with band energies, 8 runs (12 atoms, 480 k-points, spin-polarised): from 32 s (bands at 85 k-points) to 87 s (bands at 538 k-points) on 16 vCPUs (AMD EPYC), summing to 8.9 min.", "BoltzTraP2, band interpolation and Boltzmann transport, 4 runs (12 atoms, 12 bands): from 4 s (85 irreducible k-points) to 12 s (1,076 irreducible k-points) on 4 vCPUs (AMD EPYC), summing to 26 s.", "Together these used 2.4 vCPU-hours."]}}